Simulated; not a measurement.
{"formula": "GaRhO3", "space_group": "Cmc2_1", "property": "spontaneous polarisation and its reversal", "method": {"name": "r²SCAN+rVV10, with a search for a non-polar structure from which the Berry phase could be followed, at 0 K", "program": "The DFT code, with our own scripts for that search", "known_error": "In our tests on eight crystals a second program repeated the reference's energy within about 4 meV per atom, but those references all had sound paths to their crystals, and lay less than 200 meV per atom above them."}, "notes": ["The reference was relaxed with its symmetry held, and is given with its own axes, origin and order of sites.", "The search went on to far references, which take a large shear, or a shift of over 1.2 Å for some atom or 0.56 Å as a root mean square.", "References were sought only in the crystal's primitive cell. An antipolar order that needs a larger cell wasn't tried, and could lie far lower, even below the crystal.", "The remaining notes are on the crystal's structure and ground state.", "In our tests on compounds of Rh, Ir, Pd, Pt or Au with oxygen or a halogen, the gap in r²SCAN+rVV10 was typically 30 to 50% narrower than HSE06's, which may itself be too wide."], "caution": "Some of these results are doubtful; see the notes after them.", "values": {"spontaneous_polarisation_μC_per_cm2": null, "switching_barrier_upper_bound_meV_per_atom": null, "polar_well_depth_upper_bound_meV_per_atom": null, "ideal_switching_field_upper_bound_MV_per_cm": null, "reference_energy_above_the_crystal_meV_per_atom": 409, "reference_structure": {"space_group": "Cmcm", "cell": {"a": 4.174, "b": 12.028, "c": 4.203}, "sites": [["Ga", "4c", 0, 0.0988, 0.25], ["Rh", "4c", 0, 0.3993, 0.25], ["O", "4c", 0, 0.2422, 0.25], ["O", "4c", 0, 0.5711, 0.25], ["O", "4c", 0, 0.9322, 0.25]]}}, "structure": {"cell": {"a": 3.181, "b": 13.672, "c": 4.912}, "sites": [["Ga", "4a", 0, 0.0873, 0], ["Rh", "4a", 0, 0.329, 0.0544], ["O", "4a", 0, 0.1065, 0.3645], ["O", "4a", 0, 0.2139, 0.7937], ["O", "4a", 0, 0.4407, 0.3268]], "relaxed_in": "r²SCAN+rVV10", "starting_structure": "a calculated one from the Alexandria database"}, "ground_state": {"method": "r²SCAN+rVV10", "program": "dft", "energy_above_hull_meV_per_atom": 97, "magnetic_order": "none"}, "notes_on_the_results": {"notes": ["No polarisation or barrier is given. The reference is a non-polar structure halfway to the reversed crystal, but it has no gap, or one under 0.15 eV, in r²SCAN+rVV10 (whose gaps are usually too narrow). Each atom is taken straight to a nearby place of its kind in the reversed copy, so routes on which a group turns far, and most on which layers slide, aren't tried.", "Another reference, in space group C2/c, lies 492 meV per atom above the crystal. It gives no polarisation, since it has no gap, or one under 0.15 eV, in r²SCAN+rVV10 (whose gaps are usually too narrow).", "The reference lies so high that it says little of how firmly the crystal is polar, and no depth is given for the polar well.", "A far one, in space group P2/m, lies 256 meV per atom above the crystal. It gives no polarisation, since it has no gap, or one under 0.15 eV, in r²SCAN+rVV10 (whose gaps are usually too narrow).", "A far one, in space group Cmcm, lies 397 meV per atom above the crystal. It gives no polarisation, since it has no gap, or one under 0.15 eV, in r²SCAN+rVV10 (whose gaps are usually too narrow).", "The remaining notes are on the crystal's structure and ground state.", "The crystal lies 97 meV per atom above another structure of this formula, one from our own calculations in space group P6_3/mmc."]}, "run_times": {"this_property": ["r²SCAN+rVV10 relaxation, 2 runs (10 atoms, 135 k-points): 35 s (9 steps) and 60 s (17 steps) on 4 vCPUs (Intel Xeon).", "r²SCAN+rVV10 relaxation, 8 runs (10 atoms): from 11 s (360 k-points, 7 steps) to 27 s (800 k-points, 5 steps) on 16 vCPUs, summing to 2.3 min.", "r²SCAN+rVV10 single point, 2 runs (10 atoms): 7 s (768 k-points) and 9 s (960 k-points) on 16 vCPUs (Intel Xeon).", "The learned potential PET-OMat, screening of polarisation-switching paths (10 atoms, 2 paths): 15 s on 4 vCPUs (Intel Xeon).", "Together these used 49 vCPU-minutes."]}}